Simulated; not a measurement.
{"formula": "Ca3UN4", "space_group": "P2/c", "property": "band gap", "method": {"name": "HSE06, without phonons or spin–orbit coupling, but for the values that name the coupling", "program": "dft", "known_error": "In our three tests on gaps that end in an empty f level, HSE06 without spin–orbit coupling lay 0 to 1.1 eV above the measured optical gap."}, "notes": ["The change that spin–orbit coupling makes to the gap is from HSE06 made self-consistent with it.", "Coordinates of k are in the reciprocal axes of the conventional cell.", "The remaining notes are on the crystal's structure and ground state.", "In our tests against measurement, r²SCAN bound U₂N₃ too strongly, by 0.12 to 0.15 eV per atom, though it had UN's formation energy right."], "structure": {"cell": {"a": 6.047, "b": 6.913, "c": 6.064, "beta": 110.71}, "sites": [["Ca", "2e", 0, 0.118, 0.25], ["Ca", "2e", 0, 0.6257, 0.25], ["Ca", "2f", 0.5, 0.8762, 0.25], ["U", "2f", 0.5, 0.3702, 0.25], ["N", "4g", 0.2673, 0.1529, 0.034], ["N", "4g", 0.2939, 0.4007, 0.5027]], "relaxed_in": "r²SCAN", "starting_structure": "a guess, made by putting other elements into another crystal's structure, and relaxing or resizing it with learned potentials"}, "values": {"band_gap_eV": 2.89, "gap_type": "direct", "valence_top_at": "zone-boundary point k = (0.5, 0.5, 0)", "conduction_bottom_at": "zone-boundary point k = (0.5, 0.5, 0)", "least_direct_gap_eV": 2.89, "band_gap_with_spin_orbit_eV": 2.72, "gap_type_with_spin_orbit": "indirect, but nearly direct", "least_direct_gap_with_spin_orbit_eV": 2.73}, "ground_state": {"method": "r²SCAN", "program": "dft", "energy_above_hull_meV_per_atom": 0, "band_gap_eV": 1.62, "band_gap_with_spin_orbit_eV": 1.4, "magnetic_order": "none"}, "run_times": {"this_property": ["HSE06 single point with band energies, 2 runs (16 atoms): 48 s (20 k-points, bands at 2 k-points) and 3.4 min (40 k-points, bands at 6 k-points) on 16 vCPUs (Intel Xeon).", "HSE06+SOC single point with band energies (16 atoms, 20 k-points, bands at 2 k-points): 7.9 min on 16 vCPUs (Intel Xeon).", "Together these used 3.2 vCPU-hours."]}}